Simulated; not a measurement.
{"formula": "Rb2Au2TeSe", "space_group": "Amm2", "property": "refractive index and optical absorption", "method": {"name": "r²SCAN+rVV10 by independent particles, moved to HSE06's gap, without excitons, local fields, phonons or spin–orbit coupling", "program": "dft", "known_error": "In our tests on 54 crystals with direct gaps over 1.2 eV, it missed the refractive index measured below the gap by 3% on average, while Abbe numbers were about a quarter too high, and absorption near the edge was often only half the measured."}, "notes": ["If p, d or f levels of Au and Te form a band edge, spin–orbit coupling mixes them, which can brighten a weak or forbidden transition, though not one that parity forbids, and can shrink the spread between polarisations.", "The onsets share the error of HSE06's gap. In our tests on 150 semiconductors to which it gave 1 to 4 eV, HSE06 missed the measured gap by 0.3 eV on average, and was up to about 1 eV too narrow in ionic ones.", "Coordinates of k are in the reciprocal axes of the conventional cell.", "The remaining notes are on the crystal's structure and ground state.", "The gap in r²SCAN+rVV10 is typically 20 to 30% too narrow, by our tests.", "With spin–orbit coupling a gap in r²SCAN+rVV10 is usually too narrow, so it needn't be nearer the real one than the gap without."], "caution": "Some of these results are doubtful; see the notes after them.", "structure": {"cell": {"a": 6.949, "b": 6.947, "c": 8.465}, "sites": [["Rb", "2a", 0, 0, 0], ["Rb", "2b", 0.5, 0, 0.2763], ["Au", "4c", 0.2643, 0, 0.6484], ["Te", "2a", 0, 0, 0.4333], ["Se", "2b", 0.5, 0, 0.8622]], "relaxed_in": "r²SCAN+rVV10", "starting_structure": "a calculated one from the Open Quantum Materials Database"}, "values": {"refractive_index_at_long_wavelengths": 2.26, "electronic_permittivity": 5.12, "refractive_index_at_589_nm": 2.42, "refractive_index_at_589_nm_by_polarisation": {"along a": 2.62, "along b": 2.1, "along c": 2.51}, "birefringence_at_long_wavelengths": 0.422, "birefringence_at_589_nm": 0.52, "abbe_number": null, "onset_of_direct_absorption_at_1_per_μm_eV": 3.08, "onset_above_band_gap_eV": 0.56, "onset_of_direct_absorption_at_10_per_μm_eV": 3.44, "direct_absorption_at_589_nm_per_μm": 0, "efficiency_of_an_ideal_solar_cell_0.5_μm_thick_by_direct_absorption_percent": 3.8}, "ground_state": {"method": "r²SCAN+rVV10", "program": "dft", "energy_above_hull_meV_per_atom": 22, "magnetic_order": "none"}, "notes_on_the_results": {"notes": ["Every transition is moved up by 0.53 eV, which makes the least direct gap 2.84 eV, as in HSE06. The band gap in HSE06 is 2.52 eV, and without phonons nothing is absorbed between the two.", "The transition across r²SCAN+rVV10's least direct gap, at a point near k = (0, 0, 0.13), is weak: its Kane energy 2|p|²/m is 0.20 eV, as a mean over polarisations (0.00 along a, 0.60 along b and 0.00 along c). The first transition at that point whose mean Kane energy is 1 eV or more lies 0.46 eV higher.", "Some polarisation reaches 1 per μm at 2.87 eV, and at 3.10 eV all of them do, a spread of 0.24 eV. By axis, it is first reached at 3.10 eV along a, 2.87 eV along b and 3.06 eV along c. In between, the strongest absorption falls back to 0.83 per μm, at 3.02 eV.", "Up to 10 eV, the mean ε₂, smoothed by 0.1 eV, has a peak of 11 at 4.8 eV.", "The mean index rises by 0.1447 from 656 to 486 nm, for an Abbe number of 9.8, which doesn't count, since with phonons the crystal would absorb some of that light across its indirect gap.", "Sunlight (AM1.5G) offers 6.0 mA/cm² above the band gap of 2.52 eV, of which a film 500 nm thick on a mirror, with no reflection at its front, absorbs 1.9 by direct transitions. With only the radiative loss of a perfect absorber with that gap, a film's efficiency would be 3.8%. With so indirect a gap a real film also absorbs with a phonon's help, as silicon does, and could be far more efficient.", "Spin–orbit coupling, which is left out, narrows the least direct gap by 0.11 eV, and may move the onsets by as much."]}, "run_times": {"this_property": ["HSE06 single point with band energies (6 atoms, 64 k-points, bands at 3 k-points): 27 s on 16 vCPUs (Intel Xeon).", "r²SCAN+rVV10 single point with independent-particle optics (6 atoms, 96 k-points, 48-point k-mesh for the optics, 80 bands, k·p interpolation between the k-points): 64 s on 4 vCPUs (Intel Xeon).", "r²SCAN+rVV10 single point with independent-particle optics (6 atoms, 96 k-points, 1 k-point for the optics, 13 empty bands): 31 s on 4 vCPUs (Intel Xeon).", "Together these used 14 vCPU-minutes."]}}